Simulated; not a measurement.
{"formula": "Na2Sr3PaS6", "space_group": "C2/m", "property": "band gap", "method": {"name": "HSE06, without phonons or spin–orbit coupling", "program": "our DFT code", "known_error": "We have no test on such magnets, and in our tests on four magnetic dioxides of actinides HSE06 missed the measured gap by 0.3 eV on average."}, "notes": ["Spin–orbit coupling, which is left out, splits a partly filled f shell, and may change this gap markedly.", "Coordinates of k are in the reciprocal axes of the conventional cell.", "The remaining notes are on the crystal's structure and ground state.", "Few compounds of Pa have been made, so a missing competing phase is likelier than usual.", "A partly filled 5f shell has several states in r²SCAN, and a calculation can end in one that is up to 0.1 eV per atom above the lowest, with another gap and another ranking of the magnetic orders.", "r²SCAN puts the filled 5f levels of protactinium too high and the empty ones too low, so the real gap may be much wider than r²SCAN's.", "r²SCAN+rVV10 can choose the wrong magnetic order, or give one to a crystal that really has none."], "caution": "The crystal's structure or ground state is in some doubt; see the notes after the results.", "values": {"band_gap_eV": 2.13, "gap_type": "direct", "valence_top_at": "zone-boundary point k = (0, 1, 0)", "conduction_bottom_at": "zone-boundary point k = (0, 1, 0)", "least_direct_gap_eV": 2.13, "band_gap_with_spin_orbit_eV": null}, "structure": {"cell": {"a": 7.206, "b": 12.463, "c": 7.128, "beta": 109.56}, "sites": [["Na", "4g", 0, 0.165, 0], ["Sr", "2c", 0, 0, 0.5], ["Sr", "4h", 0, 0.3282, 0.5], ["Pa", "2b", 0, 0.5, 0], ["S", "4i", 0.266, 0, 0.2377], ["S", "8j", 0.2371, 0.342, 0.2374]], "relaxed_in": "r²SCAN+rVV10", "starting_structure": "a calculated one from the Alexandria database"}, "ground_state": {"method": "r²SCAN+rVV10", "program": "our DFT code", "energy_above_hull_meV_per_atom": 20, "band_gap_eV": 0.77, "band_gap_with_spin_orbit_eV": 0.63, "magnetic_order": "ferromagnetic", "kind_of_order_is_decided_in_this_method": false}, "repeats": [{"of": "relaxation and ground state", "report": ["Where the record gives no value, any figure that this repeat has for it isn't a value either.", "VASP relaxed Na₂Sr₃PaS₆ again in r²SCAN+rVV10, from our DFT code's structure but with its own starting spins, with VASP's own PAW files and energies of the elements. Our DFT code's values are in brackets.", "It has space group C2/m, with a = 7.202 Å (7.206 Å), b = 12.454 Å (12.463 Å), c = 7.126 Å (7.128 Å), β = 109.54° (109.56°), and no atom shifted by more than 0.003 Å within the cell.", "Formation energy: −2.108 eV per atom (−2.096).", "Volume: 25.10 Å³ per atom (25.14).", "Gap in HSE06: 2.08 eV (2.13).", "Gap in r²SCAN+rVV10: 0.82 eV (0.77).", "Net moment: 1.00 μB per formula unit (1.00).", "Largest site moment: 0.95 μB (0.94).", "Magnetism: undecided, since the lowest states are too close to rank with confidence. One has opposed spins and no net moment, and the results here are for another, which is ferromagnetic, with a net moment of 1.00 μB per formula unit (μ₀M = 0.039 T). The moments within atomic spheres, whose radii are about 0.4 of each atom's shortest bond and so grow with it, are Pa 0.95 μB. The spins lie 7.1 Å or more apart and hardly couple, so they would be paramagnetic at all but the lowest temperatures.", "This is the lowest state found from seven collinear starts. On the structure relaxed from parallel spins, rougher runs with fewer k-points give the states these energies in meV per Pa, by the share of Pa–Pa pairs that are opposed: parallel, 0; none at 7.13 Å and 2/3 at 7.20 Å, +0.1; all at 7.13 Å and none at 7.20 Å, +0.4; all at 7.13 Å and 2/3 at 7.20 Å, +0.5. With the full k-points, and relaxed only where that promised a gain, the best other state lies 0.2 meV per Pa higher. The gap depends on the order: in r²SCAN+rVV10 and on the same k-points, the other state, with opposed spins and no net moment, has a gap that is 0.07 eV wider. The list leaves out the state without moments, which lies at +583.", "For the gap, VASP ran HSE06 on a coarse k-mesh. Its gap is corrected by the change in our DFT code's from that mesh to the ground state's, which is under 0.01 eV."], "run_times": {"this_calculation": ["The learned potential PET-OMat, finite-difference Hessian to precondition DFT's relaxation (12 atoms): 15 s on 4 vCPUs (Intel Xeon).", "Our DFT code, HSE06 single point with band energies (12 atoms, 8 k-points, bands at 2 k-points, spin-polarised): 78 s on 16 vCPUs (AMD EPYC)."]}}], "notes_on_the_results": {"notes": ["Both edges belong to the majority spin.", "The valence bands are as high at Γ, to within 0.01 eV.", "HSE06 with spin–orbit coupling isn't set up here for magnets. The change that the coupling makes in r²SCAN+rVV10 would leave a gap of 1.98 eV, but what it does to this partly filled shell there needn't hold in HSE06.", "The remaining notes are on the crystal's structure and ground state.", "The ground state's moments on protactinium are the spins alone, without the orbital moments that spin–orbit coupling brings. The real moments on protactinium, and their order, may be quite different, or they may vanish.", "The magnetic order is undecided, since the lowest states are too close to rank with confidence. The spins lie 7.1 Å or more apart and hardly couple, so they would be paramagnetic at all but the lowest temperatures.", "The gap depends on the order: in r²SCAN+rVV10 and on the same k-points, another state, with opposed spins and no net moment, has a gap that is 0.08 eV wider."]}, "run_times": {"this_property": ["Our DFT code, HSE06 single point with band energies, 2 runs (12 atoms, 3×3×3 k-mesh, bands at 5 k-points, spin-polarised): 2.3 to 4.6 min each on 16 vCPUs.", "Our DFT code, PBEsol+U single point, 2 runs (12 atoms, 8 k-points, spin-polarised): 10 to 13 s each on 4 vCPUs (Intel Xeon).", "Our DFT code, PBEsol+U search for the lowest filling of the orbitals (12 atoms, 8 k-points, spin-polarised, light settings): 11 s on 4 vCPUs (Intel Xeon).", "Together these used 1.9 vCPU-hours."]}}